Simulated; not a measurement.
{"property": "adsorption energy beyond DFT", "adsorbate": "OH", "adsorbate_name": "hydroxyl radical", "adsorbate_formula": "HO", "surface": "bare Pt(111)", "series": ["Adsorption of OHx on bare Pt(111), changing the number of H", "Adsorption of the radicals CH3, NH2, OH and F on bare Pt(111), changing the element", "Adsorption of OH on the close-packed faces of bare metals, changing the metal"], "definition": "The energy of the slab with one adsorbate, less those of the relaxed clean slab and the free adsorbate, so that a negative one means binding. It has no zero-point, thermal or spin–orbit term.", "slab": "The slab was cut from the bulk crystal, with 4 atomic layers. The lowest 2 are held at the bulk's places. Its cell has 64 Pt, and one adsorbate on one side, which is 0.94 per nm².", "structures": "A value beyond DFT is from single points on r²SCAN+rVV10's lattice and structures, and not at its own minimum. The structure with the adsorbate is the lowest found in which it stays whole, from poses that learned potentials proposed. Its O is bonded to 2 Pt of the surface.", "methods": {"RPA": "Exact exchange and the RPA's correlation on PBEsol's orbitals, with PAW, cutoffs of 570 eV for the orbitals and 200 eV for the response, and the DFT code's own corrections for that cutoff and for the mesh. It takes the whole slab, without spin, in a cell 22 Å high, with a shifted 2×2 mesh, and the free adsorbate in a box, spin-polarised, with 1 unpaired electron. The slab has Fermi–Dirac smearing of 0.1 eV.", "the functionals": "Plane-wave PAW DFT, with a dipole correction and Gaussian smearing of 0.2 eV, extrapolated to none. r²SCAN+rVV10 relaxed the slabs at a cutoff of 570 eV with a Γ-centred 3×3 mesh. rev-vdW-DF2, vdW-DF2 and RPBE each relaxed the lowest structure and its references again, with no search of its own (so a looser form may be lower in it) and with the slab scaled to its own lattice, at 510 eV (570 for vdW-DF2). The free adsorbate is in a box, at Γ with 0.01 eV of smearing. The DFT code's cutoffs are the middle of a smooth edge, and its single points have its search for lower electronic states. The slab's runs have no spin, and that with the adsorbate was tested for a magnetic state."}, "known_errors": {"beyond DFT": "Against 14 measured energies of H, O, I, CH₃, CO and NO on late transition metals, RPA erred by 0.12 eV (6%) on average, which met our marks; r²SCAN+rVV10 erred by 0.54 eV (27%) in the same cases. In tests of convergence alone, a finer mesh or a higher response cutoff moved the RPA by 0.01 eV (1%) on average.", "the functionals": "Against 21 measured energies of atoms, CH₃, CO and NO on late transition metals, most at a higher coverage than ours, r²SCAN+rVV10 failed our check. It missed them by 0.55 eV on average (23% of their mean), always binding too strongly, and changes between like cases by 0.14 eV (38%). The other methods' errors in the energies were 20% in rev-vdW-DF2, 8% in vdW-DF2 and 8% in RPBE. For CO and NO alone r²SCAN+rVV10's error was 51%, and it put CO on another site on 4 of 5 metals where it is measured on top. Against the RPA on its own structures, on Cu, Ru, Mo and TiN, r²SCAN+rVV10 bound molecules more strongly by 0.42 eV on average (44%, in 38 cases), and atoms and radicals by 0.45 eV (12%, in 17). rev-vdW-DF2 did so by 21% and 13%. In 70 random cases, two searches that were at least as thorough as this one differed by over 0.05 eV in five (by up to 1.2 eV, or about 50%), and in a sixth only one of them found a minimum with the molecule whole. So a lower structure is missed in a few per cent or more. In 25 cases, 1.3 to 2 times the area moved the energy by 0.02 eV on average (1%), and 0.19 at most. On ten metallic faces two more held layers moved CO's and O's energies by 0.06 eV on average (2%), and by 0.13 at most."}, "notes": ["The energies here count from the unsheared slab, with the crystal's own stacking."], "doubts": ["Some of these results are doubtful; see the notes after them."], "adsorption_energy_eV": {"RPA": -1.96, "r²SCAN+rVV10": -2.33, "rev-vdW-DF2": -2.41, "vdW-DF2": -2.14, "RPBE": -1.86}, "agreement": "All the methods agree on the sign.", "structure": {"about": "In Å, from the slab's nearest atom, with z along the outward normal.", "cell_ang": [[11.102, 0.0, 0.0], [-5.551, 9.615, 0.0], [0.0, 0.0, 24.0]], "adsorbate": ["O 1.43 -0.27 1.56", "H 1.43 0.55 2.07"], "nearest_atoms_of_the_slab": ["Pt 0.00 0.00 0.00", "Pt 2.86 0.00 0.00", "Pt 1.43 -2.58 -0.13", "Pt 1.43 2.42 -0.10", "Pt -1.35 -2.48 -0.07", "Pt 4.21 -2.48 -0.07", "Pt -1.37 2.38 -0.03", "Pt 4.23 2.38 -0.03", "Pt 1.43 0.70 -2.33", "Pt 0.04 -1.71 -2.33"]}, "notes_on_the_results": {"doubts": ["In r²SCAN+rVV10, the DFT code gave the warning unconfirmed_nonmagnetic_state for the slab with the adsorbate."]}, "run_times": ["the RPA on PBEsol's orbitals, in the DFT code, 2 runs (64 to 66 atoms): 173 to 174 s each on one H200.", "the RPA on PBEsol's orbitals, for the free adsorbate, in the DFT code (2 atoms): 11 s on one H200."]}